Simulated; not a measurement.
{"formula": "BaMg2Ge", "space_group": "P4/nmm", "property": "relaxed structure and formation energy", "method": {"name": "r²SCAN", "program": "dft", "known_error": "On alloys and other crystals with few anions or none in our tests, it missed measured formation enthalpies by 0.05 eV per atom and volumes by 1.5% on average. Its competing phases and elements may have used any of our builds. Put on one zero, their energies agreed within 0.13 meV per atom in nine of ten, but about one magnetic run in fifty ended in another state."}, "notes": ["A learned potential took the relaxation's first steps, and DFT finished it. No distortion of lower symmetry was looked for, except any that an order of spins or orbitals brings, so the crystal may be unstable against one.", "The hull is built from a list of measured and predicted phases of these elements, in the same method. Most of those were relaxed by a learned potential and then loosely by DFT, which in a few left the potential's cell as it was.", "The states at the Fermi level are averaged over about 0.1 eV.", "A label such as Mg1 counts that element's sites, in the structure's order.", "The formation energy is relative to bcc Ba, hcp Mg and diamond Ge.", "Our list of phases has no other structure of this formula, so none was compared."], "caution": "Some of these results are doubtful; see the notes after them.", "values": {"formation_energy_eV_per_atom": -0.391, "energy_above_hull_meV_per_atom": 91, "cohesive_energy_eV_per_atom": 2.73, "band_gap_eV": 0.0, "states_at_fermi_level_per_eV_per_atom": 0.21, "unenhanced_sommerfeld_coefficient_mJ_per_K2_per_mol_of_atoms": 0.5, "density_g_per_cm3": 3.75, "volume_Å3_per_atom": 28.61, "magnetic_order": "none", "dimensions_of_bonding": 3, "is_polar": false, "nearest_neighbours_Å": {"Mg–Ge": 2.81, "Ba–Ge": 3.45}, "neighbours": {"Ba": "4 Ge at 3.45 Å and 9 Mg (1 at 3.49, 4 at 3.57 and 4 at 3.73 Å)", "Mg1": "4 Ge at 2.81 Å, 4 Mg at 3.26 Å and 4 Ba at 3.57 Å", "Mg2": "1 Ge at 2.94 Å, 5 Ba (1 at 3.49 and 4 at 3.73 Å) and 4 Mg at 3.66 Å", "Ge": "5 Mg (4 at 2.81 and 1 at 2.94 Å) and 4 Ba at 3.45 Å"}, "lowest_mixture_of_other_formulas": [{"formula": "BaMgGe", "space_group": "P4/nmm", "share_of_atoms": 0.75, "formation_energy_eV_per_atom": -0.643, "structure_is_from": "the Materials Project"}, {"formula": "Mg", "share_of_atoms": 0.25}], "energy_above_that_mixture_meV_per_atom": 91}, "structure": {"origin_choice": 2, "cell": {"a": 4.611, "c": 10.766}, "sites": [["Ba", "2c", 0.25, 0.25, 0.2535], ["Mg", "2a", 0.75, 0.25, 0], ["Mg", "2c", 0.25, 0.25, 0.5774], ["Ge", "2c", 0.25, 0.25, 0.8505]], "relaxed_in": "r²SCAN", "before_relaxation": {"source": "a calculated one from the Alexandria database", "space_group": "P4/nmm", "origin_choice": 2, "cell": {"a": 4.618, "c": 10.878}, "sites": [["Ba", "2c", 0.25, 0.25, 0.2538], ["Mg", "2a", 0.75, 0.25, 0], ["Mg", "2c", 0.25, 0.25, 0.5753], ["Ge", "2c", 0.25, 0.25, 0.8489]]}}, "notes_on_the_results": {"notes": ["In a separate calculation of its elastic constants at 0 K, a strain lowered the structure's energy, so it came out mechanically unstable. These values are for it undistorted.", "No moments survive from a start with parallel spins.", "Its electrons could fill whole bands, but these overlap the next by at least 1.35 eV."]}, "run_times": {"relaxation_and_ground_state": ["The learned potential PET-MAD, first guess at the structure, which DFT may not use (8 atoms): 11 s on 4 vCPUs (AMD EPYC).", "r²SCAN single point, 4 runs (8 atoms): from 11 s (144 k-points, light settings) to 20 s (144 k-points, spin-polarised, light settings) on 4 vCPUs (Intel Xeon), summing to 65 s.", "r²SCAN relaxation (8 atoms, 192 k-points, 5 steps): 24 s on 4 vCPUs (Intel Xeon).", "r²SCAN single point with band energies (8 atoms, 196 k-points, bands at 111 k-points): 7 s on 16 vCPUs (AMD EPYC).", "Together these used 8.5 vCPU-minutes."]}}